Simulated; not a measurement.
{"material": "amorphous Al₅₅Mg₂₁Si₁₈Ca₆ oxide", "family": "silicate glasses and oxynitrides", "design": {"base": "Al", "second": "Si", "second_percent": 18, "third": "Ca", "third_percent": 6, "fourth": "Mg", "fourth_percent": 21, "nitrogen": 0}, "nominal_atomic_percent": {"Al": 22.4, "Ca": 2.44, "Mg": 8.55, "O": 59.27, "Si": 7.33}, "method": "One cell of this glass, which learned potentials quenched from the melt and DFT then relaxed. One cell's values scatter about the glass's. Springs kept the hot anions from pairing. So fast a quench leaves more disorder than a real glass has, and the composition may really crystallise or unmix. VASP then calculated the cells in r²SCAN+rVV10 at one k-point, without spin. A cell counts as relaxed if no force is over 0.15 eV/Å. A learned potential proposes how the ions follow a strain or a field, and directions in which it slides are pinned. That can leave one cell's modulus a fifth too high. The moduli are Voigt's averages, an upper bound. Neighbours are counted within 1.32 times the cation's usual distance to its three nearest anions, and their means are over the cations. The mean bond length averages each kind of bond's median. The formation energy is from the elements' crystals and molecules, whose runs had their own cutoff and k-meshes, with no correction. The electrons' responses are plain r²SCAN's. The spectrum is of independent electrons on a finer mesh, with the empty bands raised by HSE06's shift. Tauc's line is fitted where α is 30,000 to 200,000 per cm, and no gap is given where it ends well below the cells' lowest transitions. The index is at 633 nm, from ε∞ in a finite field, with that spectrum's dispersion.", "check_against_measurements": {"summary": "Against measurements on dense films and bulk glasses of oxides and oxynitrides, this method's mean error, and its root-mean-square error in a change, were: density 1% low and 5% (45 cases); Young's modulus 18% low and 21% (29 cases); index 1% high and 3% (34 cases); dielectric constant κ 3% low and 37% (76 cases); Tauc gap 13% low and 23% (31 cases, and 1 with no value). Over amorphous materials of all sorts, they were 1% high and 2% for 50 bond lengths, and 1% high and 13% for 53 coordination numbers. No formation energy or thermal conductivity was compared.", "properties": {"density": {"bar": "met", "least_change_taken_as_resolved": "12%"}, "Young's modulus": {"bar": "missed, with an error in a change of 21% (23% among films), against a bar of 11% and 64% for predicting no change", "least_change_taken_as_resolved": "26%"}, "refractive index": {"bar": "missed, with an error in a change of 4.1% among films, against a bar of 3.5% and 19% for predicting no change", "least_change_taken_as_resolved": "7%"}, "dielectric constant κ": {"bar": "missed, with an error in a change of 37% (45% among films), against a bar of 15% and 90% for predicting no change", "least_change_taken_as_resolved": "45%"}, "Tauc gap": {"bar": "missed, with an error in a change of 23%, against a bar of 9% and 39% for predicting no change", "least_change_taken_as_resolved": "26%"}, "mean bond length": {"bar": "missed, with an error in a change of 2.7% among films, against a bar of 2% and 22% for predicting no change", "least_change_taken_as_resolved": "4%"}, "mean coordination number": {"bar": "missed, with an error in a change of 13% (15% among films), against a bar of 10% and 69% for predicting no change", "least_change_taken_as_resolved": "17%"}}}, "atoms_in_the_cell": {"Al": 22, "Ca": 3, "Mg": 8, "O": 58, "Si": 7}, "density_g_per_cm3": 2.928, "youngs_modulus_gpa": 100.25, "mean_coordination": 4.45, "mean_bond_length_angstrom": 1.866, "formation_energy_ev_per_atom": -3.134, "static_dielectric_constant": 7.999, "refractive_index": 1.637, "tauc_gap_ev": 5.836, "bulk_modulus_gpa": 90.014, "shear_modulus_gpa": 38.136, "electronic_dielectric_constant": 2.639, "hse06_gap_between_levels_at_gamma_ev": 5.59, "failures": [], "structure_from_the_learned_potential": {"cubic_cell_side_angstrom": 10.504, "positions_angstrom": {"Al": [[9.608, 3.246, 2.872], [4.492, 1.537, 7.452], [5.029, 0.15, 3.306], [8.258, 7.2, 4.282], [8.483, 2.382, 9.35], [9.51, 5.639, 6.622], [3.48, 3.523, 9.441], [9.108, 0.126, 7.359], [2.159, 4.65, 1.535], [9.452, 9.271, 2.375], [6.963, 4.843, 2.701], [8.351, 5.765, 9.38], [4.609, 6.493, 0.667], [1.955, 9.842, 3.187], [6.011, 2.543, 4.848], [1.792, 10.37, 6.211], [9.212, 2.652, 5.939], [4.378, 3.146, 2.807], [5.282, 1.367, 0.265], [3.19, 8.155, 5.014], [5.552, 9.676, 5.87], [5.384, 6.12, 8.747]], "Ca": [[5.963, 9.009, 8.842], [1.154, 5.921, 4.499], [0.612, 7.896, 7.955]], "Mg": [[7.265, 7.261, 1.049], [1.712, 7.412, 1.674], [1.3, 1.64, 8.116], [6.833, 3.927, 7.28], [1.268, 10.084, 0.259], [6.233, 3.888, 0.098], [1.612, 2.45, 4.196], [7.761, 1.355, 1.483]], "O": [[8.813, 10.286, 5.724], [3.563, 10.165, 2.295], [6.91, 2.012, 10.26], [7.682, 1.9, 4.897], [5.723, 5.598, 7.11], [8.282, 9.602, 8.578], [10.49, 9.016, 9.826], [0.8, 5.467, 6.813], [6.055, 5.524, 1.304], [5.166, 8.108, 1.355], [2.106, 3.649, 0.087], [5.969, 0.613, 1.856], [2.49, 3.626, 7.999], [1.725, 0.433, 4.526], [8.585, 1.807, 7.616], [8.356, 8.862, 3.747], [5.498, 0.12, 7.288], [10.138, 2.625, 4.403], [4.641, 1.771, 3.949], [4.053, 6.682, 5.298], [1.414, 1.325, 10.036], [10.055, 3.177, 9.712], [4.723, 4.749, 9.618], [3.248, 6.004, 1.578], [0.385, 10.469, 7.368], [7.635, 4.142, 9.09], [10.212, 7.573, 2.321], [8.777, 0.516, 2.918], [8.071, 6.28, 2.751], [4.369, 7.274, 9.51], [8.881, 5.987, 0.508], [0.297, 2.634, 1.711], [5.765, 3.971, 3.709], [2.179, 3.96, 5.316], [2.155, 8.083, 3.585], [6.721, 6.533, 4.821], [0.806, 5.715, 1.188], [4.751, 2.88, 1.117], [0.612, 9.943, 2.088], [6.882, 6.787, 9.48], [2.116, 8.633, 6.316], [8.338, 9.019, 0.842], [7.964, 3.407, 2.18], [4.225, 9.541, 4.719], [2.607, 8.698, 0.519], [10.082, 4.936, 3.087], [2.68, 3.579, 2.827], [9.592, 6.77, 5.306], [5.803, 8.129, 6.646], [4.43, 2.068, 9.157], [9.295, 6.455, 8.129], [8.495, 4.254, 6.277], [5.474, 2.738, 6.51], [9.097, 0.807, 10.37], [0.35, 2.836, 6.865], [2.851, 1.005, 7.037], [4.655, 10.242, 10.307], [6.44, 10.302, 4.46]], "Si": [[1.517, 3.987, 6.759], [8.065, 0.145, 4.353], [4.061, 9.257, 0.942], [9.05, 9.714, 10.028], [5.556, 6.688, 5.891], [9.797, 6.046, 1.871], [0.726, 2.649, 0.164]]}}, "structure_relaxed_by_dft": {"cubic_cell_side_angstrom": 10.485, "positions_angstrom": {"Al": [[9.59, 3.236, 2.872], [4.488, 1.531, 7.444], [5.019, 0.147, 3.3], [8.249, 7.197, 4.27], [8.468, 2.379, 9.33], [9.483, 5.632, 6.61], [3.476, 3.515, 9.439], [9.102, 0.121, 7.35], [2.145, 4.646, 1.539], [9.432, 9.26, 2.37], [6.944, 4.848, 2.717], [8.333, 5.755, 9.365], [4.594, 6.48, 0.674], [1.946, 9.83, 3.175], [5.989, 2.539, 4.836], [1.789, 10.339, 6.207], [9.192, 2.636, 5.925], [4.36, 3.145, 2.805], [5.273, 1.367, 0.262], [3.192, 8.136, 4.992], [5.556, 9.659, 5.855], [5.373, 6.108, 8.732]], "Ca": [[5.953, 8.992, 8.82], [1.149, 5.917, 4.495], [0.618, 7.86, 7.93]], "Mg": [[7.243, 7.25, 1.044], [1.689, 7.404, 1.661], [1.309, 1.636, 8.1], [6.819, 3.909, 7.269], [1.262, 10.065, 0.245], [6.229, 3.883, 0.121], [1.612, 2.442, 4.202], [7.745, 1.357, 1.474]], "O": [[8.841, 10.318, 5.699], [3.55, 10.154, 2.288], [6.905, 2.011, 10.245], [7.664, 1.91, 4.873], [5.71, 5.578, 7.098], [8.263, 9.573, 8.552], [10.475, 8.976, 9.803], [0.791, 5.458, 6.805], [6.035, 5.521, 1.321], [5.159, 8.095, 1.361], [2.1, 3.649, 0.091], [5.957, 0.612, 1.853], [2.483, 3.61, 7.996], [1.716, 0.425, 4.525], [8.566, 1.802, 7.602], [8.343, 8.863, 3.753], [5.499, 0.117, 7.277], [10.123, 2.612, 4.399], [4.62, 1.766, 3.941], [4.049, 6.658, 5.271], [1.42, 1.325, 10.015], [10.034, 3.177, 9.684], [4.713, 4.746, 9.617], [3.228, 6.003, 1.582], [0.397, 10.442, 7.372], [7.614, 4.136, 9.077], [10.188, 7.564, 2.328], [8.765, 0.524, 2.894], [8.066, 6.277, 2.74], [4.363, 7.27, 9.494], [8.856, 5.975, 0.507], [0.284, 2.628, 1.704], [5.744, 3.964, 3.706], [2.179, 3.957, 5.309], [2.147, 8.075, 3.571], [6.72, 6.491, 4.796], [0.79, 5.703, 1.185], [4.736, 2.877, 1.117], [0.607, 9.926, 2.073], [6.866, 6.777, 9.464], [2.119, 8.602, 6.301], [8.322, 8.996, 0.841], [7.944, 3.416, 2.18], [4.23, 9.517, 4.702], [2.602, 8.679, 0.512], [10.067, 4.926, 3.095], [2.664, 3.569, 2.823], [9.577, 6.768, 5.3], [5.812, 8.104, 6.615], [4.427, 2.066, 9.144], [9.269, 6.45, 8.113], [8.477, 4.243, 6.262], [5.46, 2.728, 6.5], [9.086, 0.798, 10.334], [0.35, 2.82, 6.849], [2.856, 0.989, 7.023], [4.65, 10.226, 10.283], [6.435, 10.298, 4.452]], "Si": [[1.513, 3.979, 6.754], [8.06, 0.163, 4.337], [4.055, 9.242, 0.938], [9.035, 9.681, 10.003], [5.551, 6.658, 5.869], [9.763, 6.035, 1.876], [0.723, 2.651, 0.161]]}}, "run_times": ["melt and quench on the learned potential PET-MAD-S 1.6 (with VASP's single points, to correct its pressure), 6 runs (96 to 100 atoms): 5,513 to 8,410 s each on 4 vCPUs (AMD EPYC).", "r²SCAN+rVV10 relaxation in VASP, 6 runs (96 to 100 atoms): 219 to 503 s each on 16 vCPUs (AMD EPYC, Intel Xeon).", "r²SCAN response to a field in VASP, 4 runs (98 to 100 atoms): 443 to 1,560 s each on 16 vCPUs (AMD EPYC, Intel Xeon).", "r²SCAN+rVV10 force constants in VASP, 4 runs (98 to 100 atoms): 404 to 913 s each on 16 vCPUs (AMD EPYC, Intel Xeon).", "r²SCAN+rVV10 elastic constants in VASP, 6 runs (96 to 100 atoms): 711 to 1,433 s each on 16 vCPUs (AMD EPYC, Intel Xeon).", "HSE06 levels in VASP, 4 runs (98 to 100 atoms): 117 to 207 s each on 16 vCPUs (AMD EPYC).", "r²SCAN optical spectrum in VASP, 4 runs (98 to 100 atoms): 479 to 737 s each on 16 vCPUs (AMD EPYC)."]}